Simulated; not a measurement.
{"formula": "Sr2Si5N8", "space_group": "Pmn2_1", "property": "surface energy and band edges", "of": {"face": "(0 0 1)", "terminations": ["Si, with Sr at 0.31 Å beneath it as cut", "Si, with Sr at 0.36 Å beneath it as cut"]}, "method": {"name": "r²SCAN on a slab, with HSE06 for the band edges that are marked so", "program": "dft", "known_error": "In our tests on ten faces, ionisation energies were on average 0.4 eV off in HSE06 and 0.8 in r²SCAN, and up to 1.1 and 1.7 too low (MgO), and seven faces' affinities 0.3 and 0.4 eV off on average, and up to 0.9 and 1.2; the surface energy is untested."}, "notes": ["The band edges given are the crystal's own.", "Broken Si–N bonds may be left dangling, and a face that rebonds can have a far lower energy and other band edges.", "The surface stress is rough: in our test on one face of a metal, it went from 0.8 to 1.9 N/m with the mesh and the thickness.", "The cut breaks 17.9 Sr–N (2.55 to 3.17 Å) and 7.7 Si–N (1.77 Å) bonds per nm², for the two new faces together.", "The slab's two sides differ, so its energy and stress are their means, and any pair of numbers is in the order of the terminations.", "The slab is bare and stoichiometric. A learned potential (PET-OMat) chose its cut and starting positions, from which r²SCAN relaxed it, with its middle held. A reconstruction may have been missed.", "The remaining notes are on the crystal's structure and ground state.", "The gap in r²SCAN is typically 20 to 30% too narrow, by our tests."], "caution": "Some of these results are doubtful; see the notes after them.", "structure": {"cell": {"a": 5.707, "b": 6.834, "c": 9.331}, "sites": [["Sr", "2a", 0, 0.117, 0], ["Sr", "2a", 0, 0.1285, 0.3682], ["Si", "2a", 0, 0.5801, 0.9071], ["Si", "2a", 0, 0.5982, 0.4663], ["Si", "2a", 0, 0.9453, 0.6907], ["Si", "4b", 0.2482, 0.6672, 0.1854], ["N", "2a", 0, 0.414, 0.5951], ["N", "2a", 0, 0.5746, 0.0965], ["N", "2a", 0, 0.8093, 0.8462], ["N", "2a", 0, 0.8255, 0.5299], ["N", "4b", 0.2473, 0.0872, 0.6964], ["N", "4b", 0.2494, 0.5559, 0.3573]], "relaxed_in": "r²SCAN", "starting_structure": "a calculated one from the Materials Project", "slab": {"atoms": 90, "thickness_A": 28.0, "surface_cell": {"a": 5.71, "b": 6.83, "gamma": 90.0}}}, "values": {"mean_surface_energy_J_per_m2": 2.3, "ionisation_energy_eV": [3.82, 3.07], "electron_affinity_eV": [0.09, -0.66], "ionisation_energy_hse06_eV": [3.99, 3.34], "electron_affinity_hse06_eV": [-0.47, -1.12], "work_function_eV": [3.75, 2.99], "mean_tensile_surface_stress_averaged_over_directions_N_per_m": 0.1, "outer_atoms_move_out_from_slab_middle_A": [{"Si": -0.11}, {"Si": -0.44}]}, "ground_state": {"method": "r²SCAN", "program": "dft", "energy_above_hull_meV_per_atom": 0, "magnetic_order": "none"}, "notes_on_the_results": {"notes": ["Relaxing moves Sr atoms by up to 1.5 Å, so the values are of a face that has rearranged, and may no longer end as it was cut.", "The slab has no gap, because its faces have states of their own or charge passes between them. Moments or a larger reconstruction could open a gap and lower the energy.", "HSE06 was run on a mesh that is coarse for a slab with no gap, so its band edges are less sure.", "HSE06 changes the step in potential across the face by 0.4 eV, far more than usual, so its band edges are less sure.", "Another cut of this face, which the learned potential puts about as low or lower, wasn't calculated to the end or failed a check."]}, "run_times": {"this_property": ["The learned potential PET-OMat, first guess at the structure, which DFT may not use (30 atoms): 10 s on 4 vCPUs (Intel Xeon).", "The learned potential PET-OMat, screening and relaxations of candidate slabs, 4 runs (at most 128 atoms): from 2.5 min (1 face) to 14 min (13 faces) on 16 vCPUs (AMD EPYC), summing to 29 min.", "r²SCAN single point, 14 runs: from 14 s (60 atoms, 4 k-points, cell with vacuum) to 12 min (180 atoms, 40 k-points, cell with vacuum) on 16 vCPUs (AMD EPYC), summing to 30 min.", "r²SCAN single point, 5 runs: from 17 s (30 atoms, 36 k-points) to 93 s (60 atoms, 9 k-points, cell with vacuum) on 4 vCPUs, summing to 3.4 min.", "r²SCAN relaxation in a fixed cell, 2 runs (60 atoms, cell with vacuum, 6 steps): 77 s (6 k-points) and 2.0 min (9 k-points) on 4 vCPUs (Intel Xeon).", "r²SCAN relaxation in a fixed cell (60 atoms, 42 k-points, cell with vacuum, 5 steps): 6 s on one H100 GPU.", "r²SCAN relaxation in a fixed cell, 4 runs (cell with vacuum): from 29 s (60 atoms, 6 k-points, 8 steps) to 4.0 min (90 atoms, 42 k-points, 6 steps) on 16 vCPUs (AMD EPYC), summing to 6.1 min.", "HSE06 single point with band energies (30 atoms, 18 k-points, bands at 3 k-points): 31 s on 16 vCPUs (AMD EPYC).", "r²SCAN single point with band energies, 2 runs (30 atoms, bands at 1 k-point): 17 s (18 k-points) and 17 s (24 k-points) on 4 vCPUs (AMD EPYC).", "r²SCAN single point with band energies, 2 runs (90 atoms, cell with vacuum): 77 s (9 k-points, bands at 14 k-points) and 95 s (12 k-points, bands at 18 k-points) on 16 vCPUs (AMD EPYC).", "HSE06 single point, 3 runs (60 atoms, cell with vacuum): from 8.0 min (6 k-points) to 25 min (12 k-points) on 16 vCPUs (AMD EPYC), summing to 46 min.", "Together these used 31 vCPU-hours and 6 s of an H100.", "These runs were for 4 cuts of its faces together."]}}